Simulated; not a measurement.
{"material": "amorphous SiO₂/largely crystalline HfO₂ with an oxide layer of 75% V and 25% Lu", "family": "dipole layers between amorphous silica and largely crystalline hafnia", "design": {"dopant": "Lu", "codopant": "V", "share": 75}, "added_cations_1e14_per_cm2": {"Lu": 1.81, "V": 5.44}, "method": "Learned potentials made this structure. NEP89 quenched the two films, and PET-MAD relaxed them, and then, with every mass set to 25 u, melted the middle of the stack at 5000 K, held it at 3200 K for 4.5 ps, cooled it to 1400 K in 9 ps and then to 100 K, and relaxed it. r²SCAN at 500 eV (PAW, Γ point, dipole correction) then relaxed it for up to 12 steps, towards 0.12 eV/Å. Atoms tagged 0 stayed where the potentials put them, and those tagged 2 moved as one body. The undoped stacks' and crystalline oxides' values were calculated beforehand in the DFT code, with the same PAW files. A threshold shift is the vacuum step of a blank, which is the same stack with a layer of HfO₂, less this stack's.", "check_against_measurements": "This method missed its check: for six elements, differences between mean shifts were 0.32 V off, where 0.25 was allowed and predicting no change gives 0.44. That supports a large change's direction, and not its size. The other quantities are unchecked. No measured shift was compared for Lu. No measured shift was compared for V.", "limits": "There is no silicon channel, gate metal or fixed charge, and the layer was put at the interface by hand. The potentials have no explicit long-range electrostatics. PET-MAD's energies favour large dipoles more than r²SCAN's do, so it probably exaggerates differences between layers. The slab's free faces can set its gap. The melt's height is fixed by an assumed volume for each oxide, which the added thickness mostly repeats.", "note": "This is one small glass. Its step scatters from glass to glass by 0.6 to 1.2 V, depending on the layer, so only the mean of many is a prediction. A state's shares are as the DFT code divides it among the atoms, and another division would give other shares.", "zero_of_the_shifts": "The blank only adds HfO₂ to HfO₂, which should shift nothing, yet its vacuum step lies 0.26 ± 0.05 V from that of the stack with no layer, for an unknown cause. So the zero of these shifts is unsure by about that much, and those from the blank were mostly more negative than the measured ones. This layer's mean shift is negative from the blank and positive from the stack with no layer, so the calculation doesn't show which way it moves a threshold.", "threshold_shift_of_all_cells_V": {"mean": -0.112, "standard_error": 0.066, "cells": 127, "mean_from_the_stack_with_no_layer": 0.15}, "r2SCAN": {"vacuum_step_hafnia_less_silica_eV": -1.111, "slab_gap_eV": 2.067, "highest_filled_state_shares": {"O": 0.95, "Si": 0.0, "Hf": 0.05, "V": 0.0, "Lu": 0.0}, "lowest_empty_state_shares": {"O": 0.25, "Si": 0.0, "Hf": 0.03, "V": 0.72, "Lu": 0.0}, "threshold_shift_V": -0.166, "largest_force_left_eV_per_angstrom": 0.558, "dopants": {"Lu": {"effective_coordination_number": 5.35, "oxygen_bond_angstrom": 2.229, "share_of_its_oxygens_on_Si": 0.15, "share_of_its_oxygens_on_Hf": 0.69}, "V": {"effective_coordination_number": 3.9, "oxygen_bond_angstrom": 1.726, "share_of_its_oxygens_on_Si": 0.23, "share_of_its_oxygens_on_Hf": 0.65}}, "Si_O_Si_bridges": 43, "oxygens_on_one_Si": 11, "O_O_bonds": 0}, "structure_from_the_learned_potentials": {"cell_angstrom": [10.5, 10.5, 30.0], "elements": "O O O O O O Si O Si Si Si O O O O O Si Si Si O O O O O O Si Si Si O O O Si O O O O Si O O O O Si O O O O Si Si O O Si Si O O Si O O O O O Si Si Si Si O O O Si O O O Si O O Hf O O Hf Hf Hf O O O Hf O O O O Hf O O O Hf O O Hf O O O O Hf O Hf O O Hf O O O O O O Hf Hf Hf O Hf Hf O O O Hf Hf O Hf O O O Hf O Hf O O O O O O O O Hf Hf O O Hf O O O O V V O V O O O O O O O V Lu Lu O V O O O V O O", "tags": "01000110010010111010110110011101111010000110111101110000110000011010101022221112112112212212212122211122122221112211111112221112121121212122221111111111111111111111111111", "positions_angstrom": [[2.609, 7.785, 8.368], [6.389, 5.052, 12.114], [5.663, 5.964, 8.585], [4.306, 8.141, 6.42], [8.296, 1.01, 6.257], [5.638, 7.485, 11.601], [9.335, 2.708, 11.208], [8.242, 5.737, 7.58], [5.286, 4.387, 8.519], [5.884, 6.672, 15.322], [10.488, 8.053, 6.534], [6.395, 3.799, 7.51], [3.326, 2.757, 11.669], [2.153, 3.563, 5.8], [5.451, 3.779, 9.997], [1.098, 9.822, 9.608], [2.738, 4.254, 11.591], [8.825, 5.439, 6.094], [1.312, 8.248, 9.257], [3.838, 4.085, 7.857], [4.836, 1.016, 10.323], [3.803, 5.463, 11.789], [0.274, 1.742, 6.09], [7.827, 3.103, 10.816], [5.634, 9.507, 14.395], [6.728, 1.001, 6.587], [0.624, 3.317, 6.334], [4.143, 9.833, 13.839], [7.629, 7.097, 9.854], [9.793, 1.176, 10.821], [6.477, 1.127, 8.215], [5.783, 0.158, 9.362], [2.39, 5.409, 15.953], [6.716, 9.652, 10.258], [5.805, 2.494, 12.275], [6.797, 8.0, 7.604], [1.022, 3.457, 9.415], [1.538, 8.068, 6.016], [9.853, 0.628, 8.284], [2.889, 5.972, 6.345], [6.051, 10.086, 6.163], [1.805, 8.228, 12.362], [1.416, 1.879, 9.487], [4.785, 4.361, 5.44], [4.129, 0.55, 12.809], [2.141, 4.414, 10.084], [4.506, 1.678, 11.762], [0.289, 0.708, 9.595], [9.567, 6.902, 5.796], [10.214, 3.718, 10.318], [6.966, 8.167, 10.894], [5.173, 6.116, 12.377], [9.976, 4.324, 5.764], [4.895, 9.647, 8.484], [7.15, 6.618, 8.397], [6.222, 2.207, 5.603], [3.38, 8.553, 13.093], [1.639, 7.709, 10.786], [7.487, 4.775, 5.331], [0.604, 3.731, 7.888], [3.409, 4.463, 6.323], [5.507, 8.925, 7.166], [6.265, 3.812, 5.889], [6.408, 3.643, 11.315], [1.567, 6.949, 13.336], [0.049, 7.833, 8.186], [0.124, 4.178, 15.258], [2.859, 7.511, 6.784], [4.437, 7.426, 16.033], [9.984, 9.557, 6.185], [8.115, 8.368, 12.003], [9.77, 0.587, 6.677], [8.886, 3.622, 22.655], [1.893, 8.874, 22.662], [7.136, 10.287, 23.14], [3.636, 1.228, 24.669], [0.191, 4.873, 20.994], [1.518, 8.57, 20.519], [0.294, 1.212, 18.618], [5.388, 2.374, 24.243], [7.225, 2.729, 17.366], [10.299, 7.554, 20.642], [3.641, 8.919, 24.62], [4.013, 0.715, 19.497], [2.251, 4.977, 18.875], [1.889, 6.152, 22.852], [7.139, 6.478, 24.664], [8.85, 0.438, 19.08], [7.137, 5.037, 23.139], [1.888, 3.624, 22.658], [1.009, 1.879, 14.086], [5.391, 3.62, 22.656], [3.637, 10.286, 23.144], [8.014, 5.156, 18.301], [8.887, 8.871, 22.658], [0.935, 4.747, 17.1], [0.139, 6.478, 24.667], [5.386, 0.9, 22.855], [7.138, 1.229, 24.665], [5.846, 1.849, 19.6], [7.116, 0.973, 18.314], [0.3, 3.044, 17.868], [8.887, 2.375, 24.24], [3.639, 3.669, 24.614], [3.742, 4.921, 20.911], [1.89, 7.623, 24.244], [1.888, 0.901, 22.854], [0.137, 1.229, 24.667], [3.64, 6.476, 24.665], [7.008, 4.808, 21.0], [3.064, 2.16, 16.411], [2.24, 0.735, 18.591], [0.138, 10.288, 23.143], [3.638, 5.037, 23.139], [8.999, 9.21, 20.498], [1.356, 8.187, 16.022], [5.816, 8.486, 20.641], [2.698, 6.994, 14.944], [5.758, 9.806, 19.137], [10.423, 6.428, 17.666], [7.177, 9.976, 21.103], [5.389, 7.624, 24.24], [1.888, 2.374, 24.242], [0.137, 8.92, 24.618], [5.342, 3.669, 20.524], [3.618, 9.889, 20.885], [7.595, 7.644, 20.208], [8.888, 0.898, 22.852], [1.777, 3.693, 20.527], [5.386, 8.872, 22.656], [5.323, 8.723, 17.384], [4.922, 7.32, 19.006], [5.389, 6.149, 22.85], [0.867, 0.51, 16.548], [7.135, 8.92, 24.615], [9.259, 8.764, 16.739], [7.138, 3.671, 24.617], [0.245, 10.098, 21.058], [0.135, 3.671, 24.614], [0.138, 5.039, 23.14], [8.888, 7.624, 24.244], [8.889, 6.15, 22.853], [0.337, 9.204, 18.739], [7.601, 9.322, 15.145], [0.952, 9.522, 12.694], [6.199, 5.208, 16.042], [6.776, 10.191, 16.849], [3.548, 2.443, 20.412], [0.442, 3.385, 13.777], [8.621, 7.23, 13.276], [3.068, 10.216, 15.045], [6.753, 4.415, 17.524], [3.203, 7.292, 20.961], [4.798, 6.274, 13.993], [6.755, 7.696, 16.408], [9.407, 8.329, 14.322], [2.268, 7.525, 18.774], [4.077, 10.307, 17.446], [9.426, 5.936, 12.84], [0.158, 8.134, 17.304], [0.205, 10.304, 14.487], [8.851, 5.773, 20.29], [8.688, 0.313, 14.721], [3.359, 6.454, 19.504], [5.438, 4.444, 18.618], [1.602, 4.256, 12.766], [0.691, 2.122, 20.292], [2.64, 0.639, 16.57], [9.521, 3.018, 12.79], [7.101, 7.012, 14.174]]}, "structure_after_r2SCAN": {"cell_angstrom": [10.5, 10.5, 30.0], "elements": "O O O O O O Si O Si Si Si O O O O O Si Si Si O O O O O O Si Si Si O O O Si O O O O Si O O O O Si O O O O Si Si O O Si Si O O Si O O O O O Si Si Si Si O O O Si O O O Si O O Hf O O Hf Hf Hf O O O Hf O O O O Hf O O O Hf O O Hf O O O O Hf O Hf O O Hf O O O O O O Hf Hf Hf O Hf Hf O O O Hf Hf O Hf O O O Hf O Hf O O O O O O O O Hf Hf O O Hf O O O O V V O V O O O O O O O V Lu Lu O V O O O V O O", "tags": "01000110010010111010110110011101111010000110111101110000110000011010101022221112112112212212212122211122122221112211111112221112121121212122221111111111111111111111111111", "positions_angstrom": [[2.609, 7.785, 8.368], [6.434, 5.011, 11.999], [5.663, 5.964, 8.585], [4.306, 8.141, 6.42], [8.296, 1.01, 6.257], [5.542, 7.401, 11.488], [9.281, 2.567, 11.179], [8.242, 5.737, 7.58], [5.286, 4.387, 8.519], [5.893, 6.469, 15.22], [10.488, 8.053, 6.534], [6.395, 3.799, 7.51], [3.235, 2.576, 11.689], [2.153, 3.563, 5.8], [5.434, 3.726, 9.969], [1.122, 9.782, 9.597], [2.683, 4.094, 11.609], [8.825, 5.439, 6.094], [1.305, 8.216, 9.232], [3.838, 4.085, 7.857], [4.848, 1.012, 10.319], [3.8, 5.266, 11.75], [0.274, 1.742, 6.09], [7.754, 2.885, 10.799], [5.354, 9.294, 14.686], [6.728, 1.001, 6.587], [0.624, 3.317, 6.334], [4.006, 9.741, 13.864], [7.627, 7.106, 9.857], [9.79, 1.054, 10.824], [6.477, 1.127, 8.215], [5.784, 0.158, 9.351], [2.416, 5.089, 15.622], [6.688, 9.639, 10.26], [5.718, 2.514, 12.303], [6.797, 8.0, 7.604], [0.963, 3.394, 9.412], [1.538, 8.068, 6.016], [9.853, 0.628, 8.284], [2.889, 5.972, 6.345], [6.051, 10.086, 6.163], [1.788, 8.091, 12.274], [1.398, 1.832, 9.477], [4.785, 4.361, 5.44], [4.307, 0.387, 12.796], [2.071, 4.321, 10.127], [4.496, 1.596, 11.78], [0.293, 0.648, 9.59], [9.567, 6.902, 5.796], [10.118, 3.597, 10.272], [6.889, 8.148, 10.874], [5.16, 6.002, 12.252], [9.976, 4.324, 5.764], [4.895, 9.647, 8.484], [7.15, 6.618, 8.397], [6.222, 2.207, 5.603], [3.326, 8.456, 13.067], [1.626, 7.598, 10.711], [7.487, 4.775, 5.331], [0.604, 3.731, 7.888], [3.409, 4.463, 6.323], [5.507, 8.925, 7.166], [6.265, 3.812, 5.889], [6.388, 3.56, 11.276], [1.575, 6.764, 13.167], [0.049, 7.833, 8.186], [0.063, 3.723, 15.295], [2.859, 7.511, 6.784], [4.412, 7.133, 15.949], [9.984, 9.557, 6.185], [7.939, 8.356, 12.08], [9.77, 0.587, 6.677], [8.916, 3.424, 22.323], [1.923, 8.675, 22.33], [7.166, 10.089, 22.808], [3.666, 1.029, 24.337], [0.233, 4.697, 20.654], [1.52, 8.288, 20.234], [0.331, 0.932, 18.798], [5.418, 2.176, 23.911], [7.285, 2.469, 17.104], [10.31, 7.319, 20.388], [3.671, 8.72, 24.288], [4.082, 0.576, 19.226], [2.449, 4.859, 18.529], [1.919, 5.953, 22.52], [7.169, 6.28, 24.332], [8.864, 0.211, 18.871], [7.168, 4.839, 22.806], [1.918, 3.426, 22.325], [0.98, 1.594, 13.898], [5.421, 3.422, 22.324], [3.667, 10.088, 22.811], [8.115, 4.901, 17.997], [8.918, 8.673, 22.326], [1.13, 4.422, 16.939], [0.169, 6.28, 24.334], [5.416, 0.702, 22.522], [7.168, 1.03, 24.332], [5.908, 1.668, 19.394], [7.146, 0.742, 18.103], [0.683, 2.913, 18.217], [8.917, 2.177, 23.908], [3.669, 3.471, 24.282], [3.786, 4.773, 20.598], [1.92, 7.424, 23.912], [1.918, 0.703, 22.522], [0.167, 1.031, 24.335], [3.67, 6.278, 24.333], [7.036, 4.611, 20.682], [2.697, 2.274, 16.392], [2.221, 0.374, 18.47], [0.168, 10.09, 22.81], [3.668, 4.839, 22.806], [8.955, 8.939, 20.211], [1.443, 8.037, 15.789], [5.74, 8.309, 20.293], [2.75, 6.72, 14.744], [5.735, 9.616, 18.747], [10.563, 6.131, 17.376], [7.153, 9.771, 20.756], [5.419, 7.425, 23.908], [1.918, 2.176, 23.91], [0.167, 8.721, 24.286], [5.359, 3.5, 20.222], [3.787, 9.728, 20.611], [7.577, 7.426, 19.908], [8.918, 0.7, 22.52], [1.721, 3.476, 20.116], [5.416, 8.674, 22.323], [5.259, 8.771, 16.882], [4.946, 7.128, 18.664], [5.419, 5.951, 22.518], [0.751, 0.444, 16.521], [7.166, 8.722, 24.282], [9.313, 8.457, 16.414], [7.168, 3.473, 24.284], [0.268, 9.879, 20.666], [0.165, 3.472, 24.281], [0.168, 4.84, 22.807], [8.919, 7.425, 23.911], [8.919, 5.952, 22.52], [0.303, 8.893, 18.45], [7.741, 8.993, 14.976], [0.942, 9.386, 12.577], [6.254, 4.959, 15.78], [6.936, 10.011, 16.575], [3.543, 2.318, 20.019], [0.412, 3.112, 13.739], [8.604, 6.994, 13.046], [2.846, 10.27, 14.912], [6.84, 4.156, 17.24], [3.36, 7.175, 20.677], [4.806, 6.149, 13.86], [6.731, 7.504, 16.294], [9.544, 7.938, 14.078], [2.306, 7.377, 18.507], [4.153, 10.527, 17.142], [9.369, 5.798, 12.364], [0.223, 7.84, 17.044], [0.312, 10.002, 14.464], [8.858, 5.562, 19.988], [8.78, -0.028, 14.462], [3.467, 6.305, 19.208], [5.53, 4.23, 18.31], [1.56, 4.081, 12.8], [0.675, 1.839, 20.44], [2.484, 0.683, 16.496], [9.471, 2.898, 12.759], [7.117, 6.862, 14.076]]}, "run_times": ["melt and quench of 2 cells with the learned potential PET-MAD, 64 runs (170 atoms): 2,165 to 5,495 s each on 4 vCPUs (AMD EPYC, Intel Xeon).", "r²SCAN relaxation, 128 runs (170 atoms): 115 to 897 s each on 16 vCPUs (AMD EPYC, Intel Xeon).", "HSE06 single point, 4 runs (170 atoms): 672 to 1,406 s each on 16 vCPUs (AMD EPYC, Intel Xeon)."]}